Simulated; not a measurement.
{"formula": "SrFe4Ge6", "space_group": "I-42m", "property": "plasma frequency and Fermi velocity", "method": {"name": "r²SCAN", "program": "The DFT code and BoltzTraP2 26.3.1", "known_error": "In our tests on 28 metals, its plasma frequencies missed the measured ones by 13% in the median and were mostly too high, most of all in the magnets Fe and FeSn, at 1.7 and 2.6 times the measured."}, "notes": ["BoltzTraP2 interpolated the bands from 273 irreducible k-points. The sums over the Fermi surface are at 300 K, without spin–orbit coupling, averaged over magnetic domains. The plasma frequency is Drude's, unscreened. All electrons are taken to have one mean free path λ, which isn't calculated. Correlations that make electrons heavier are left out.", "These are the figures of the magnetic order that is given, and can change much with that order.", "The remaining notes are on the crystal's structure and ground state.", "r²SCAN puts the magnetic metals Cr, Fe and Co too low in energy beside many of their compounds, so one that has been made can seem unstable, most of all where that element is among its competing phases.", "r²SCAN can give a metal moments that are too large, or that the real one lacks, and can choose the wrong order."], "caution": "The crystal's structure or ground state is in some doubt; see the notes after the results.", "values": {"plasma_frequency_eV": 1.15, "rms_fermi_velocity_1e5_m_per_s": 1.2, "resistivity_times_mean_free_path_1e-16_ohm_m2": 52.8, "lowest_plasma_frequency_eV": 1.06, "highest_plasma_frequency_eV": 1.19, "resistivity_times_mean_free_path_along_best_axis_1e-16_ohm_m2": 47.7, "resistivity_times_mean_free_path_along_worst_axis_1e-16_ohm_m2": 67.2}, "structure": {"cell": {"a": 6.393, "c": 8.784}, "sites": [["Sr", "2a", 0, 0, 0], ["Fe", "8i", 0.1541, 0.1541, 0.4131], ["Ge", "4c", 0, 0.5, 0], ["Ge", "8i", 0.1901, 0.1901, 0.6996]], "relaxed_in": "r²SCAN", "starting_structure": "a calculated one from the Alexandria database"}, "ground_state": {"method": "r²SCAN", "program": "dft", "energy_above_hull_meV_per_atom": 166, "magnetic_order": "antiferromagnetic"}, "notes_on_the_results": {"notes": ["The plasma frequency is 1.19 eV in the ab plane and 1.06 along c, with a root mean square of 1.15. On their own k-mesh, these sums have 0.57 states per eV and atom at the Fermi level.", "The resistivity times λ is 47.7 × 10⁻¹⁶ Ω m² in the ab plane and 67.2 along c, with a harmonic mean of 52.8.", "The remaining notes are on the crystal's structure and ground state.", "In its magnetic order, a distortion strains the crystal by up to 0.4% and shifts atoms by up to 0.04 Å, which is averaged out in the structure that is given."]}, "run_times": {"this_property": ["r²SCAN single point with band energies, 5 runs (22 atoms, 256 k-points, spin-polarised): from 68 s (bands at 50 k-points) to 5.7 min (bands at 320 k-points) on 16 vCPUs (AMD EPYC), summing to 17 min.", "BoltzTraP2, band interpolation and Boltzmann transport, 3 runs (22 atoms, 14 bands): from 3 s (273 irreducible k-points) to 5 s (111 irreducible k-points) on 4 vCPUs, summing to 13 s.", "Together these used 4.7 vCPU-hours."]}}